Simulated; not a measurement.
{"formula": "MgAgZnAl2", "space_group": "I4mm", "property": "relaxed structure and formation energy", "method": {"name": "r²SCAN", "program": "dft", "known_error": "On alloys and other crystals with few anions or none in our tests, it missed measured formation enthalpies by 0.05 eV per atom and volumes by 1.5% on average. Its competing phases and elements may have used any of our builds. Put on one zero, their energies agreed within 0.13 meV per atom in nine of ten, but about one magnetic run in fifty ended in another state."}, "notes": ["A learned potential took the relaxation's first steps, and DFT finished it. No distortion of lower symmetry was looked for, except any that an order of spins or orbitals brings, so the crystal may be unstable against one.", "The hull is built from a list of measured and predicted phases of these elements, in the same method. Most of those were relaxed by a learned potential and then loosely by DFT, which in a few left the potential's cell as it was.", "In our tests the cohesive energies of 22 transition metals missed by 0.4 eV per atom on average, and a compound carries its elements' errors in proportion.", "The states at the Fermi level are averaged over about 0.1 eV.", "The formation energy is relative to hcp Mg, fcc Ag, hcp Zn and fcc Al.", "Our list of phases has no other structure of this formula, so none was compared."], "caution": "Some of these results are doubtful; see the notes after them.", "values": {"formation_energy_eV_per_atom": 0.003, "energy_above_hull_meV_per_atom": 116, "cohesive_energy_eV_per_atom": 2.64, "band_gap_eV": 0.0, "states_at_fermi_level_per_eV_per_atom": 0.39, "unenhanced_sommerfeld_coefficient_mJ_per_K2_per_mol_of_atoms": 0.91, "density_g_per_cm3": 4.6, "volume_Å3_per_atom": 18.14, "magnetic_order": "none", "dimensions_of_bonding": 3, "is_polar": true, "nearest_neighbours_Å": {"Ag–Zn": 2.54, "Zn–Al": 2.59, "Mg–Zn": 2.98}, "neighbours": {"Mg": "4 Zn at 2.98 Å and 4 Ag at 3.02 Å", "Ag": "1 Zn at 2.54 Å, 4 Al at 2.67 Å and 4 Mg at 3.02 Å", "Zn": "1 Ag at 2.54 Å, 4 Al at 2.59 Å and 4 Mg at 2.98 Å", "Al": "2 Zn at 2.59 Å, 2 Ag at 2.67 Å and 4 Al at 2.72 Å"}, "shortest_distances_of_other_pairs_Å": {"Mg–Al": 3.53, "Mg–Mg": 3.84, "Ag–Ag": 3.84, "Zn–Zn": 3.84}, "lowest_mixture_of_other_formulas": [{"formula": "MgAg2Al", "space_group": "Fm-3m", "share_of_atoms": 0.4, "formation_energy_eV_per_atom": -0.158, "structure_is_from": "the Materials Project"}, {"formula": "MgZn2", "space_group": "P6_3/mmc", "share_of_atoms": 0.3, "formation_energy_eV_per_atom": -0.165, "structure_is_from": "the Materials Project"}, {"formula": "Al", "share_of_atoms": 0.3}], "energy_above_that_mixture_meV_per_atom": 116}, "structure": {"cell": {"a": 3.845, "c": 12.273}, "sites": [["Mg", "2a", 0, 0, 0], ["Ag", "2a", 0, 0, 0.3931], ["Zn", "2a", 0, 0, 0.5998], ["Al", "4b", 0, 0.5, 0.2417]], "relaxed_in": "r²SCAN", "before_relaxation": {"source": "a calculated one from the Alexandria database", "space_group": "I4mm", "cell": {"a": 3.887, "c": 12.367}, "sites": [["Mg", "2a", 0, 0, 0], ["Ag", "2a", 0, 0, 0.3948], ["Zn", "2a", 0, 0, 0.6013], ["Al", "4b", 0, 0.5, 0.2439]]}}, "notes_on_the_results": {"notes": ["In a separate calculation of its elastic constants at 0 K, a strain lowered the structure's energy, so it came out mechanically unstable. These values are for it undistorted.", "No lower state came from starting with parallel spins."]}, "run_times": {"relaxation_and_ground_state": ["The learned potential PET-MAD, first guess at the structure, which DFT may not use (5 atoms): 9 s on 4 vCPUs (AMD EPYC).", "r²SCAN single point, 5 runs (5 atoms): from 10 s (100 k-points, spin-polarised) to 17 s (972 k-points) on 4 vCPUs (Intel Xeon), summing to 63 s.", "r²SCAN relaxation (5 atoms, 400 k-points, 5 steps): 19 s on 4 vCPUs (Intel Xeon).", "r²SCAN single point with band energies (5 atoms, 512 k-points, bands at 210 k-points): 20 s on 4 vCPUs (Intel Xeon).", "Together these used 7.4 vCPU-minutes."]}}